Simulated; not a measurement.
{"formula": "K3AuI2", "space_group": "Immm", "property": "refractive index and optical absorption", "method": {"name": "r²SCAN+rVV10 by independent particles, moved to HSE06's gap, without excitons, local fields, phonons or spin–orbit coupling", "program": "dft", "known_error": "In our tests on 54 crystals with direct gaps over 1.2 eV, it missed the refractive index measured below the gap by 3% on average, while Abbe numbers were about a quarter too high, and absorption near the edge was often only half the measured."}, "notes": ["If p, d or f levels of Au and I form a band edge, spin–orbit coupling mixes them, which can shrink the spread between polarisations.", "The onsets share the error of HSE06's gap. In our tests on 150 semiconductors to which it gave 1 to 4 eV, HSE06 missed the measured gap by 0.3 eV on average, and was up to about 1 eV too narrow in ionic ones.", "Coordinates of k are in the reciprocal axes of the conventional cell.", "The remaining notes are on the crystal's structure and ground state.", "In our tests on compounds of Rh, Ir, Pd, Pt or Au with oxygen or a halogen, the gap in r²SCAN+rVV10 was typically 30 to 50% narrower than HSE06's, which may itself be too wide."], "caution": "Some of these results are doubtful; see the notes after them.", "values": {"refractive_index_at_long_wavelengths": 1.87, "electronic_permittivity": 3.5, "refractive_index_at_589_nm": 1.95, "refractive_index_at_589_nm_by_polarisation": {"along a": 1.96, "along b": 1.95, "along c": 1.95}, "birefringence_at_long_wavelengths": 0.005, "birefringence_at_589_nm": 0.014, "abbe_number": 14, "onset_of_direct_absorption_at_1_per_μm_eV": 3.99, "onset_above_band_gap_eV": 0.03, "onset_of_direct_absorption_at_10_per_μm_eV": 3.99, "direct_absorption_at_589_nm_per_μm": 0, "efficiency_of_an_ideal_solar_cell_0.5_μm_thick_by_direct_absorption_percent": 0.0}, "structure": {"cell": {"a": 4.854, "b": 6.89, "c": 14.577}, "sites": [["K", "2a", 0, 0, 0], ["K", "4i", 0, 0, 0.3421], ["Au", "2d", 0.5, 0, 0.5], ["I", "4j", 0.5, 0, 0.169]], "relaxed_in": "r²SCAN+rVV10", "starting_structure": "a calculated one from the Alexandria database"}, "ground_state": {"method": "r²SCAN+rVV10", "program": "dft", "energy_above_hull_meV_per_atom": 53, "magnetic_order": "none"}, "notes_on_the_results": {"notes": ["Every transition is moved up by 0.24 eV, which makes the least direct gap 3.99 eV, as in HSE06. The band gap in HSE06 is 3.96 eV, and without phonons nothing is absorbed between the two.", "The transition across r²SCAN+rVV10's least direct gap, at the zone-boundary point k = (0.5, 0.5, 0), is allowed: its Kane energy 2|p|²/m is 2.36 eV, as a mean over polarisations (7.1 along a, 0.02 along b and 0.00 along c).", "Some polarisation reaches 1 per μm at 3.99 eV, and at 4.26 eV all of them do, a spread of 0.27 eV. By axis, it is first reached at 3.99 eV along a, 4.24 eV along b and 4.26 eV along c.", "Up to 11 eV, the mean ε₂, smoothed by 0.1 eV, has peaks of 8.7 at 4.9 eV and 3.8 at 8.8 eV.", "Spin–orbit coupling, which is left out, narrows the least direct gap by 0.08 eV, and may move the onsets by as much."]}, "run_times": {"this_property": ["HSE06 single point with band energies (6 atoms, 32 k-points, bands at 4 k-points): 19 s on 16 vCPUs (Intel Xeon).", "r²SCAN+rVV10 single point with independent-particle optics (6 atoms, 64 k-points, 32-point k-mesh for the optics, 82 bands, k·p interpolation between the k-points): 68 s on 4 vCPUs (Intel Xeon).", "r²SCAN+rVV10 single point with independent-particle optics (6 atoms, 64 k-points, 1 k-point for the optics, 19 empty bands): 28 s on 4 vCPUs (Intel Xeon).", "Together these used 11 vCPU-minutes."]}}